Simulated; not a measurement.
{"title": "HF breaking the Sn–Si back bond of (*Si)₂(*SiH)SnF, with H₂O as the proton's relay, on Si(100)-(2×1), with one H on each dimer atom", "sort": "cleavage of a back bond", "process": "chemical etching, by neutral molecules or atoms in a vacuum, with no ions, light or solvent", "equation": "(*Si)₂(*SiH)SnF + HF(g) + H₂O(g) → (*Si)(*SiH)SnF₂ + *SiH + H₂O(g)", "notation": "A star marks an atom that is bound to the rest of the solid, a dot a dangling bond, and (g) one molecule or atom in the gas.", "surface": "Si(100)-(2×1), with one H on each dimer atom. Sn took the place of the reacting Si atom. On the reacting Sn atom, F took the place of H.", "molecules": ["HF, hydrogen fluoride", "H₂O, water"], "series": [{"series": "A molecule breaks one of a surface atom's bonds (the etchant: HF; the surface: Si(100)-(2×1), with one H on each dimer atom; the site: 1; the bond: to *Si (a back bond); the atom's end groups: F; the atom's bonds to the solid: 3; the reacting element: Sn)", "what_changes": "the proton's relay", "here": "H₂O"}, {"series": "A molecule breaks one of a surface atom's bonds (the etchant: HF; the proton's relay: H₂O; the surface: Si(100)-(2×1), with one H on each dimer atom; the site: 1; the atom's end groups: F; the atom's bonds to the solid: 3; the reacting element: Sn; the kind of bond: one to the solid)", "what_changes": "the bond", "here": "to *Si (a back bond)"}, {"series": "A molecule breaks one of a surface atom's bonds (the etchant: HF; the proton's relay: H₂O; the surface: Si(100)-(2×1), with one H on each dimer atom; the site: 1; the bond: to *Si (a back bond); the atom's end groups: F; the atom's bonds to the solid: 3)", "what_changes": "the reacting element", "here": "Sn"}], "method": {"slab": "The slab was cut from the bulk crystal, with 7 atomic layers and an H-capped back. The lowest 2 layers and their H are held. For this record DFT relaxed all but the 32 held atoms of the slab's 80 (SnSi₅₅H₂₃F), in a periodic cell of 10.87 by 10.87 Å at 90° (1.18 nm²) that is 27.5 Å high.", "dft": "Plane-wave PAW DFT, with a cutoff of 570 eV (around which the plane waves fade out), a 2×2 mesh of k-points shifted from Γ by 0.5 and 0.5 of a step, Gaussian smearing of 0.01 eV and a dipole correction. Each gas is one molecule in a box, at the same cutoff. Structures were converged on r²SCAN+rVV10's own forces, to 0.03 eV/Å unless a doubt says otherwise, by our optimiser, in which a learned potential only chooses the next point. Each energy is then a single point with a search for lower electronic states, magnetic ones included. The values in HSE06-D3(BJ), rev-vdW-DF2, RPBE and ωB97M-V are such single points on r²SCAN+rVV10's structures, and not those methods' own minima or saddles. RPBE has no dispersion term, so can put a state that dispersion binds, as it does a large adsorbed molecule, far too high.", "search": "Paths were searched with the potential PET-MAD (PET-MAD-S 1.6, learned from r²SCAN without spin), with D3(BJ) added. From 2 choices of reacting atoms it relaxed 179 poses with the bonds half made, tried to climb from 26 of them to saddles, and drove the bonds from 16 other starts, and found 34 paths, repeats included. 7 of the lowest paths were then tried in DFT. The record gives one that runs downhill from the gas if there is one, and otherwise the lowest, preferring those without side reactions. Each saddle has a negative curvature in DFT, and was followed down on both sides. A lower path, or another reaction altogether, may exist. Any barrier between the gas and the path's start wasn't searched for in DFT. Beside those counts, a second search from 39 new starts, with another learned potential, offered DFT two further paths. The path that is given came from it. The lowest product was also sought by a second search, from new starts.", "zero_point_terms": "They are harmonic, from the vibrations of 15 atoms at and around the reacting bonds, with all the others held.", "warnings": "The optimiser's points go through the program's interface for dynamics, which can warn of a trajectory's energy whenever the search jumps to an unrelated structure. A real change of electronic state at a given structure shows against its single point, and is then listed as a doubt."}, "known_errors": ["Where 17 saddles from the same search were set against experiments, mostly for small molecules on silicon and metals, r²SCAN+rVV10's energy from the gas was off by 0.38 eV on average (70% of their mean size), and too low in 16. Against seven measured activation energies of eliminations from silanes, halodisilanes and germanes in the gas, r²SCAN+rVV10 with zero-point terms was off by 0.18 eV on average (8%), and missed our mark on the changes between like reactions (0.28 eV off, or about 100% of their mean size). On those molecules ωB97M-V (7%) and CCSD(T) (5%) met our marks. The highest step of one atom's removal didn't predict the measured activation energies of eight whole etches of Si and SiO₂, and missed our mark. Three of those, all by halogens or their atoms, had a stage for which no path to a stable product was found, and the other five were off by 0.8 eV on average (about 80%).", "In a random 44 steps with a whole barrier, a harder search from another seed moved that by a mean 0.04 eV (3%), and lowered no highest saddle by over 0.05 eV, but in two it found only a barrier 0.3 or 0.5 eV (5 or 48%) higher. Of eight with a partial or stray path, it lowered one by 1.05 eV (75% of those barriers' mean). Of 11 with no barrier, it gave a saddle in one. ", "Energies are electronic ones, extrapolated to no smearing, with no zero-point, thermal or entropy terms and no spin–orbit coupling. They hold for this slab and coverage, and the slab's size wasn't varied for this case."], "doubts": ["This is the flat monohydride, whereas a wafer that was last cleaned in HF is rougher and richer in H."], "reacting_bonds": {"mechanism_searched": "The reacting Sn atom gains F, and the Si atom from which it parts gains H. The proton goes by way of H₂O, which takes it and gives up one of its own.", "site_and_mechanism": "by a relay", "bonds_to_form": ["Sn49–F81", "O83–H82", "Si48–H84"], "bonds_to_break": ["F81–H82", "O83–H84", "Sn49–Si48"]}, "outcome": "One saddle was found on the path.", "values": [{"quantity": "barrier", "definition": "The energy of the saddle less that of the adsorbed complex. The path itself starts 0.04 eV above the latter, and no barrier between those two was calculated.", "eV": {"r²SCAN+rVV10": 1.52, "HSE06-D3(BJ)": 1.8, "rev-vdW-DF2": 1.51, "RPBE": 1.77, "ωB97M-V": 1.91}, "agreement": "The slab's 4 methods with dispersion span 0.40 eV, or 26% of r²SCAN+rVV10's value.", "zero_point_term_to_add_eV": {"r²SCAN+rVV10": -0.15}}, {"quantity": "saddle's energy from the gas", "definition": "The energy of the saddle less that of the reactants apart. It's negative where the saddle lies below the gas's level.", "eV": {"r²SCAN+rVV10": 0.38, "HSE06-D3(BJ)": 0.77, "rev-vdW-DF2": 0.46, "RPBE": 1.3, "ωB97M-V": 0.84}, "agreement": "The slab's 4 methods with dispersion agree on the sign, and span 0.46 eV, or 121% of r²SCAN+rVV10's value. RPBE, without dispersion, has the same sign as r²SCAN+rVV10.", "zero_point_term_to_add_eV": {"r²SCAN+rVV10": 0.02}}, {"quantity": "reverse barrier", "definition": "The energy of the saddle less that of the path's end.", "eV": {"r²SCAN+rVV10": 1.05, "HSE06-D3(BJ)": 1.1, "rev-vdW-DF2": 0.98, "RPBE": 1.07, "ωB97M-V": 1.42}, "agreement": "The slab's 4 methods with dispersion span 0.44 eV, or 42% of r²SCAN+rVV10's value.", "zero_point_term_to_add_eV": {"r²SCAN+rVV10": -0.06}}, {"quantity": "adsorption energy", "definition": "The energy of the adsorbed complex less that of the reactants apart. It's negative where the gas binds, before it reacts. Only places near the reacting sites were searched.", "eV": {"r²SCAN+rVV10": -1.14, "HSE06-D3(BJ)": -1.03, "rev-vdW-DF2": -1.05, "RPBE": -0.47, "ωB97M-V": -1.07}, "agreement": "The slab's 4 methods with dispersion agree on the sign, and span 0.11 eV, or 10% of r²SCAN+rVV10's value. RPBE, without dispersion, has the same sign as r²SCAN+rVV10.", "zero_point_term_to_add_eV": {"r²SCAN+rVV10": 0.17}}, {"quantity": "reaction energy", "definition": "The energy of the products apart less that of the reactants apart. It's negative where the step releases energy. The surface after was relaxed from this path's end, and may not be in its lowest form.", "eV": {"r²SCAN+rVV10": -0.13, "HSE06-D3(BJ)": 0.15, "rev-vdW-DF2": -0.05, "RPBE": 0.27, "ωB97M-V": -0.03}, "agreement": "The slab's 4 methods with dispersion disagree on the sign, and span 0.28 eV, or 215% of r²SCAN+rVV10's value. RPBE, without dispersion, has the opposite sign to r²SCAN+rVV10.", "zero_point_term_to_add_eV": {"r²SCAN+rVV10": 0.0}}, {"quantity": "reaction energy before anything leaves", "definition": "The energy of the path's end less that of the reactants apart.", "eV": {"r²SCAN+rVV10": -0.67, "HSE06-D3(BJ)": -0.33, "rev-vdW-DF2": -0.52, "RPBE": 0.24, "ωB97M-V": -0.58}, "agreement": "The slab's 4 methods with dispersion agree on the sign, and span 0.34 eV, or 51% of r²SCAN+rVV10's value. RPBE, without dispersion, has the opposite sign to r²SCAN+rVV10.", "zero_point_term_to_add_eV": {"r²SCAN+rVV10": 0.08}}, {"quantity": "desorption energy of what leaves", "definition": "The energy of the products apart less that of the path's end. It includes the surface's relaxation afterwards, and no barrier to it was searched for.", "eV": {"r²SCAN+rVV10": 0.54, "HSE06-D3(BJ)": 0.48, "rev-vdW-DF2": 0.48, "RPBE": 0.03, "ωB97M-V": 0.55}, "agreement": "The slab's 4 methods with dispersion agree on the sign, and span 0.07 eV, or 13% of r²SCAN+rVV10's value.", "zero_point_term_to_add_eV": {"r²SCAN+rVV10": -0.08}}], "rate_constants": {"about": "log₁₀ of rates in s⁻¹ over one saddle at one site, by harmonic transition-state theory. Each takes its method's energies, and r²SCAN+rVV10's quantum vibrations of the atoms that the zero-point terms cover, with those under 50 cm⁻¹ raised to that. The spread is that of the methods with dispersion. It isn't the whole error, since tunnelling, other paths, anharmonic motion and the other atoms' entropy are left out. None is given where a barrier is too low for the theory, or from a molecule that the method binds by under 3kT. They haven't been checked against measurements, and aren't rates of growth or etching.", "tables": [{"of": "From the adsorbed complex over the saddle. The molecule can desorb instead, so this doesn't rank gases by how readily they react.", "rates": [{"celsius": 25, "log10_per_second": {"r²SCAN+rVV10": -11.3, "HSE06-D3(BJ)": -16.1, "rev-vdW-DF2": -11.2, "RPBE": -15.6, "ωB97M-V": -18.0}, "spread_in_decades": 6.8}, {"celsius": 250, "log10_per_second": {"r²SCAN+rVV10": -1.4, "HSE06-D3(BJ)": -4.1, "rev-vdW-DF2": -1.3, "RPBE": -3.8, "ωB97M-V": -5.2}, "spread_in_decades": 3.9}, {"celsius": 600, "log10_per_second": {"r²SCAN+rVV10": 3.9, "HSE06-D3(BJ)": 2.3, "rev-vdW-DF2": 4.0, "RPBE": 2.5, "ωB97M-V": 1.7}, "spread_in_decades": 2.3}]}, {"of": "Backwards from the path's end over the saddle. The molecule can desorb instead, so this doesn't rank gases by how readily they react.", "rates": [{"celsius": 25, "log10_per_second": {"r²SCAN+rVV10": -4.6, "HSE06-D3(BJ)": -5.5, "rev-vdW-DF2": -3.5, "RPBE": null, "ωB97M-V": -10.9}, "spread_in_decades": 7.4}, {"celsius": 250, "log10_per_second": {"r²SCAN+rVV10": 2.5, "HSE06-D3(BJ)": 2.0, "rev-vdW-DF2": 3.1, "RPBE": null, "ωB97M-V": -1.1}, "spread_in_decades": 4.2}, {"celsius": 600, "log10_per_second": {"r²SCAN+rVV10": 6.2, "HSE06-D3(BJ)": 5.9, "rev-vdW-DF2": 6.6, "RPBE": null, "ωB97M-V": 4.1}, "spread_in_decades": 2.5}]}]}, "notes": ["A separate search over sites and conformers found no product of this equation alone that lies more than 0.05 eV below this path's."], "states": {"about": "All of these are r²SCAN+rVV10's, unless a key names another method. An atom's number is its place in the cell, and a bonded neighbour is any atom within about 1.3 times the sum of the covalent radii, which at a saddle can be a mere contact. Energies count from the surface before the step, with any arriving gas far away. An imaginary wavenumber is from DFT's curvature along a direction that the optimiser's model gave, so its size is a lower limit. Stiff vibrations are the harmonic ones above 1300 cm⁻¹, of the atoms around the reacting bonds alone. Bader's charges are left out where their basins were doubtful, and on a slab with covalent bonds between like atoms, where their signs can mislead. Löwdin's are on another scale, and are too positive by the electrons that their orbitals miss, as their mean shows. A slab's gap and edges are those of the whole thin slab at its k-points, surface states and underside included, so they aren't the material's own. Those points omit Γ, so they can overstate even the slab's gap, and serve only to compare states. Where a molecule has no bound empty level, its LUMO is a state of its box. The dipole is the whole cell's, and is positive where its positive end is on top.", "in_order": [{"state": "the surface before the step", "is": "a minimum", "lengths_Å": {"Sn49–Si48": 2.56}, "stiff_vibrations_per_cm": [2171, 2175], "bonded_neighbours_Å": {"Si48": "Si56 2.33, Si36 2.36, Si33 2.36, Sn49 2.56", "Sn49": "F80 1.95, Si48 2.56, Si41 2.56, Si52 2.63"}, "loewdin_charges_e": {"Si48": -0.06, "Sn49": 0.76, "mean of all atoms": 0.04}, "gap_eV": {"r²SCAN+rVV10": 1.62, "HSE06-D3(BJ)": 2.04}, "band_edges_from_the_vacuum_eV": {"r²SCAN+rVV10": {"highest_filled": -5.57, "lowest_empty": -3.95}, "HSE06-D3(BJ)": {"highest_filled": -5.82, "lowest_empty": -3.78}}, "dipole_e_Å": -0.25}, {"state": "the first arriving gas", "is": "a molecule of HF", "lengths_Å": {"F81–H82": 0.92}, "stiff_vibrations_per_cm": [4095], "bonded_neighbours_Å": {"F81": "H82 0.92", "H82": "F81 0.92"}, "loewdin_charges_e": {"F81": -0.46, "H82": 0.53, "mean of all atoms": 0.04}, "homo_lumo_gap_eV": {"r²SCAN+rVV10": 9.73, "HSE06-D3(BJ)": 10.74}}, {"state": "the second arriving gas", "is": "a molecule of H₂O", "lengths_Å": {"O83–H84": 0.96}, "stiff_vibrations_per_cm": [1643, 3811, 3912], "bonded_neighbours_Å": {"O83": "H84 0.96, H85 0.96", "H84": "O83 0.96"}, "loewdin_charges_e": {"O83": -0.73, "H84": 0.43, "mean of all atoms": 0.04}, "homo_lumo_gap_eV": {"r²SCAN+rVV10": 7.22, "HSE06-D3(BJ)": 7.97}}, {"state": "the adsorbed complex", "is": "a minimum off the path, the lowest that was found with the gas whole, which may lie at another site", "energy_eV": -1.14, "lengths_Å": {"O83–H82": 1.47, "F81–H82": 0.99, "O83–H84": 0.96, "H85–F80": 1.63, "F81–Si46": 2.96}, "stiff_vibrations_per_cm": [1650, 2163, 2170, 2777, 3394, 3854], "bonded_neighbours_Å": {"Si46": "Si35 2.35, Si54 2.35, Si51 2.35, Si34 2.37", "F80": "Sn49 2.00", "F81": "H82 0.99", "H82": "F81 0.99", "O83": "H84 0.96, H85 0.98", "H84": "O83 0.96", "H85": "O83 0.98"}, "loewdin_charges_e": {"Si46": 0.07, "F80": -0.54, "F81": -0.51, "H82": 0.45, "O83": -0.67, "H84": 0.44, "H85": 0.42, "mean of all atoms": 0.04}, "gap_eV": {"r²SCAN+rVV10": 1.63, "HSE06-D3(BJ)": 2.05}, "dipole_e_Å": 0.16}, {"state": "the path's start", "is": "a minimum", "energy_eV": -1.1, "lengths_Å": {"Sn49–F81": 3.0, "O83–H82": 1.48, "Si48–H84": 4.85, "F81–H82": 0.99, "O83–H84": 0.96, "Sn49–Si48": 2.56}}, {"state": "the saddle", "is": "a saddle", "energy_eV": 0.38, "lengths_Å": {"Sn49–F81": 2.01, "O83–H82": 1.01, "Si48–H84": 1.77, "F81–H82": 1.49, "O83–H84": 1.3, "Sn49–Si48": 3.03}, "angles_deg": {"H82–F81–Sn49": 111, "Si48–Sn49–F81": 92, "F81–H82–O83": 152, "H84–O83–H82": 93, "O83–H84–Si48": 155, "Sn49–Si48–H84": 60}, "imaginary_wavenumber_per_cm": 1056, "stiff_vibrations_per_cm": [1320, 1587, 2168, 2182, 2965, 3589], "bonded_neighbours_Å": {"Si48": "H84 1.77, Si56 2.35, Si36 2.38, Si33 2.38, Sn49 3.03", "Sn49": "F80 2.00, F81 2.01, Si52 2.59, Si41 2.60, Si48 3.03", "F81": "Sn49 2.01", "H82": "O83 1.01", "O83": "H85 0.97, H82 1.01", "H84": "Si48 1.77"}, "loewdin_charges_e": {"Si48": -0.14, "Sn49": 1.03, "F81": -0.52, "H82": 0.43, "O83": -0.57, "H84": 0.2, "mean of all atoms": 0.04}, "gap_eV": {"r²SCAN+rVV10": 1.54, "HSE06-D3(BJ)": 1.96}, "dipole_e_Å": -0.25}, {"state": "the path's end", "is": "a minimum", "energy_eV": -0.67, "lengths_Å": {"Sn49–F81": 1.96, "O83–H82": 0.97, "Si48–H84": 1.49, "F81–H82": 1.73, "O83–H84": 2.74, "Sn49–Si48": 3.55}, "stiff_vibrations_per_cm": [1644, 2156, 2174, 2198, 3562, 3843], "bonded_neighbours_Å": {"Si48": "H84 1.49, Si56 2.34, Si36 2.35, Si33 2.35", "Sn49": "F80 1.95, F81 1.96, Si52 2.60, Si41 2.62", "F81": "Sn49 1.96", "H82": "O83 0.97", "O83": "H85 0.96, H82 0.97", "H84": "Si48 1.49"}, "loewdin_charges_e": {"Si48": 0.18, "Sn49": 1.18, "F81": -0.53, "H82": 0.41, "O83": -0.73, "H84": -0.1, "mean of all atoms": 0.04}, "gap_eV": {"r²SCAN+rVV10": 1.73, "HSE06-D3(BJ)": 2.17}, "dipole_e_Å": -0.28}, {"state": "the surface after the step", "is": "a minimum", "lengths_Å": {"Sn49–F81": 1.93, "Si48–H84": 1.49, "Sn49–Si48": 3.54}, "stiff_vibrations_per_cm": [2173, 2176, 2190], "bonded_neighbours_Å": {"Si48": "H84 1.49, Si56 2.34, Si36 2.34, Si33 2.35", "Sn49": "F81 1.93, F80 1.95, Si52 2.60, Si41 2.62", "F81": "Sn49 1.93", "H84": "Si48 1.49"}, "loewdin_charges_e": {"Si48": 0.15, "Sn49": 1.21, "F81": -0.54, "H84": -0.09, "mean of all atoms": 0.04}, "gap_eV": {"r²SCAN+rVV10": 1.74, "HSE06-D3(BJ)": 2.17}, "band_edges_from_the_vacuum_eV": {"r²SCAN+rVV10": {"highest_filled": -5.99, "lowest_empty": -4.25}, "HSE06-D3(BJ)": {"highest_filled": -6.26, "lowest_empty": -4.08}}, "dipole_e_Å": -0.48}, {"state": "the leaving gas", "is": "a molecule of H₂O", "lengths_Å": {"O83–H82": 0.96}, "stiff_vibrations_per_cm": [1642, 3810, 3913], "bonded_neighbours_Å": {"H82": "O83 0.96", "O83": "H85 0.96, H82 0.96"}, "loewdin_charges_e": {"H82": 0.43, "O83": -0.73, "mean of all atoms": 0.04}, "homo_lumo_gap_eV": {"r²SCAN+rVV10": 7.22, "HSE06-D3(BJ)": 7.97}}]}, "structures": {"about": "Positions in Å of the reacting groups and the atoms that hold them, with the vacuum along +z. The minima and saddles are r²SCAN+rVV10's. The slab is periodic in its plane, so two bonded atoms may be printed a cell apart.", "the path's start": "Si33 -0.02 5.43 12.47; Si36 2.72 2.72 12.29; Si41 4.21 6.84 13.70; Si48 1.31 3.94 13.74; Sn49 3.26 4.91 15.08; Si52 5.12 3.06 15.03; Si56 0.46 2.14 14.97; F80 2.71 5.71 16.83; F81 2.73 2.71 17.06; H82 2.22 3.22 17.74; O83 1.55 4.21 18.60; H84 0.59 4.21 18.52; H85 1.87 4.98 18.07", "the saddle": "Si33 -0.03 5.40 12.45; Si36 2.75 2.79 12.33; Si41 4.20 6.83 13.75; Si48 1.35 4.01 13.81; Sn49 3.72 4.92 15.45; Si52 5.22 2.86 15.00; Si56 0.47 2.15 14.93; F80 5.21 5.59 16.62; F81 2.62 4.97 17.13; H82 1.22 5.40 16.85; O83 0.44 5.54 16.23; H84 1.09 5.09 15.19; H85 0.28 6.50 16.15", "the path's end": "Si33 -0.08 5.44 12.43; Si36 2.74 2.75 12.26; Si41 4.23 6.83 13.80; Si48 1.27 3.94 13.64; Sn49 3.94 5.05 15.69; Si52 5.24 2.90 15.02; Si56 0.49 2.18 14.97; F80 5.16 5.70 17.07; F81 2.43 4.94 16.93; H82 0.79 5.26 16.49; O83 -0.07 5.41 16.06; H84 2.09 4.88 14.46; H85 -0.71 5.48 16.78"}, "run_times": ["r²SCAN+rVV10 relaxation, with the learned potential PET-MAD choosing the steps, 9 runs (80 to 85 atoms): 35 to 144 s each on 16 vCPUs (AMD EPYC, Intel Xeon).", "r²SCAN+rVV10 single point, with a search for lower electronic states, 12 runs (80 to 85 atoms): 48 to 107 s each on 16 vCPUs (AMD EPYC, Intel Xeon).", "search for the step's paths with the learned potential PET-MAD and D3(BJ) (85 atoms): 1,686 s on 16 vCPUs (AMD EPYC).", "starts for a second search with the learned potential PET-MAD and D3(BJ) (85 atoms): 207 s on 8 vCPUs (AMD EPYC).", "searches for saddles and their ends with a learned potential, and not DFT (85 atoms): 87 s on one shared H100.", "single points on a second search's paths with the learned potential PET-MAD and D3(BJ) (85 atoms): 59 s on 4 vCPUs (AMD EPYC).", "r²SCAN+rVV10 relaxation of a molecule in the DFT code, with the learned potential PET-MAD choosing the steps, 3 runs (2 to 3 atoms): 11 to 14 s each on 8 vCPUs (AMD EPYC).", "r²SCAN+rVV10 single point of a molecule in the DFT code, with a search for lower electronic states, 3 runs (2 to 3 atoms): 12 to 27 s each on 8 vCPUs (AMD EPYC, Intel Xeon).", "r²SCAN+rVV10 search for saddles and their ends in the DFT code, with the learned potential PET-MAD choosing the steps (85 atoms): 797 s on 16 vCPUs (AMD EPYC).", "search for the lowest product with the learned potential PET-MAD and D3(BJ), 2 runs (82 to 85 atoms): 150 to 168 s each on 16 vCPUs (AMD EPYC, Intel Xeon).", "first guesses at the step's saddles with the learned potential PET-MAD and D3(BJ) (82 atoms): 248 s on 16 vCPUs (AMD EPYC).", "relaxations with a learned potential, and not DFT (82 atoms): 9 s on one shared H100.", "checks of the proposed structures with the learned potential PET-MAD and D3(BJ) (82 atoms): 15 s on 8 vCPUs (AMD EPYC).", "rev-vdW-DF2 single point of a molecule in the DFT code, with a search for lower electronic states, 3 runs (2 to 3 atoms): 9 to 13 s each on 8 vCPUs (AMD EPYC).", "RPBE single point of a molecule in the DFT code, with a search for lower electronic states, 3 runs (2 to 3 atoms): 6 to 7 s each on 8 vCPUs (AMD EPYC).", "HSE06-D3(BJ) single point of a molecule in the DFT code, with a search for lower electronic states, 3 runs (2 to 3 atoms): 11 to 12 s each on 8 vCPUs (AMD EPYC).", "ωB97M-V single point of a molecule in the DFT code, with a search for lower electronic states, 3 runs (2 to 3 atoms): 29 to 32 s each on 8 vCPUs (AMD EPYC).", "rev-vdW-DF2 single point, with a search for lower electronic states (80 atoms): 40 s on 16 vCPUs (AMD EPYC).", "RPBE single point, with a search for lower electronic states (80 atoms): 30 s on 16 vCPUs (AMD EPYC).", "HSE06-D3(BJ) single point, with a search for lower electronic states (80 atoms): 16 s on one H100.", "ωB97M-V single point, with a search for lower electronic states (80 atoms): 35 s on one H200.", "rev-vdW-DF2 single points on 4 structures in the DFT code, with a search for lower electronic states (85 atoms): 147 s on 16 vCPUs (AMD EPYC).", "RPBE single points on 4 structures in the DFT code, with a search for lower electronic states (85 atoms): 121 s on 16 vCPUs (AMD EPYC).", "HSE06-D3(BJ) single points on 4 structures in the DFT code, with a search for lower electronic states (85 atoms): 65 s on one H200.", "ωB97M-V single points on 4 structures in the DFT code, with a search for lower electronic states (85 atoms): 162 s on one H200.", "r²SCAN+rVV10 force constants by finite differences in the DFT code, 5 runs (80 to 85 atoms): 392 to 682 s each on 16 vCPUs (AMD EPYC).", "r²SCAN+rVV10 force constants by finite differences in the DFT code, 3 runs (2 to 3 atoms): 25 to 70 s each on 8 vCPUs (AMD EPYC, Intel Xeon)."]}